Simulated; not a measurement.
{"formula": "ZnSnO3", "space_group": "R-3", "property": "point defect", "of": {"defect": "N on O's site"}, "method": {"name": "HSE06 supercell at one k-point, with the atoms held where r²SCAN left them after a search in PBEsol, and corrected for its size", "program": "VASP 6.6.1, with our DFT code for the band gap and the permittivities, and pydefect 0.10.1 for the correction", "known_error": "Only two deep acceptors' levels were checked, which were 0.06 and 0.13 eV deeper than measured."}, "notes": ["Charges from +3 to −1 were calculated, in a supercell of 80 atoms whose images lie 10.6 Å apart. There, at one mean-value k-point, away from Γ, VASP relaxed 19 defect structures with PBEsol, and then, with r²SCAN, the best at each charge that the defect held. A relaxation stops, often at its first step in the second functional, once it is predicted to gain under 4 meV more in the first or 8 meV in the second, and that gain is counted. One that runs out of steps may have up to 50 meV left. The size correction (after Kumagai and Oba) uses a static permittivity of 11.8 to 17.7 by axis.", "Only the nearest neighbours are listed, so longer bonds may be left out.", "The remaining notes are on the crystal's structure and ground state.", "A real form can lie above another if it is made at high pressure or temperature. DFT can also misrank two forms, as r²SCAN puts rutile above anatase, and hcp Co above bcc.", "The gap of an oxide of Zn, Cd, In or tetravalent Sn in r²SCAN is often half the real one."], "caution": "Some of these results are doubtful; see the notes after them.", "values": {"host_band_gap_eV": 3.35, "stable_charges": [3, 2, 0, -1], "further_charges_may_be_stable": true, "transition_levels": [{"charges": "+3/+2", "above_valence_band_eV": 0.93, "below_conduction_band_eV": 2.42}, {"charges": "+2/0", "above_valence_band_eV": 0.98, "below_conduction_band_eV": 2.37}, {"charges": "0/-1", "above_valence_band_eV": 2.18, "below_conduction_band_eV": 1.18}]}, "structure": {"cell": {"a": 5.3, "c": 14.058}, "sites": [["Zn", "6c", 0, 0, 0.1351], ["Sn", "6c", 0, 0, 0.3503], ["O", "18f", 0.0074, 0.3061, 0.2519]], "relaxed_in": "r²SCAN", "starting_structure": "a calculated one from the Materials Project"}, "ground_state": {"method": "r²SCAN", "program": "our DFT code", "energy_above_hull_meV_per_atom": 55, "magnetic_order": "none"}, "notes_on_the_results": {"notes": ["VASP then ran HSE06 on five of the defect's structures and on the perfect cell, with the atoms held. Those are the states that were stable in r²SCAN or might become so, and the hybrid hasn't tested any other charge. The valence-band top is the perfect cell's highest level, moved by r²SCAN's step from its k-point to the true top, and the gap of 3.4 eV is HSE06's by our DFT code. These values leave out spin–orbit coupling, which hardly changes the ground state's gap.", "As the Fermi level rises through the gap, the defect's charge goes from +3 to +2, then 0, then −1. (+3/+2) lies 0.93 eV above the valence-band top and 2.42 eV below the conduction-band bottom. (+2/0) lies 0.98 eV above the valence-band top and 2.37 eV below the conduction-band bottom. It takes more than one electron at once, but there the charge +1 lies 0.09 eV higher, so near that a negative U isn't shown. (0/−1) lies 2.18 eV above the valence-band top and 1.18 eV below the conduction-band bottom.", "Counting from the valence-band top, the study from r²SCAN's energies, in the same gap, has (+3/+1) at 0.84 eV; (+1/0) at 1.13 eV; (0/−1) at 2.29 eV.", "At a charge of −1, it has 2 Zn at 1.95 to 2.09 Å and 2 Sn at 2.03 to 2.08 Å, where O had 2 Zn at 2.03 to 2.29 Å and 2 Sn at 2.04 to 2.12 Å. At a charge of 0, with one unpaired electron and 76% of the atoms' spin on one N, it has 2 Zn at 2.00 to 2.33 Å and 2 Sn at 2.09 to 2.17 Å, where O had 2 Zn at 2.03 to 2.29 Å and 2 Sn at 2.04 to 2.12 Å. At a charge of +2, with one unpaired electron and 75% of the atoms' spin on one N and one O, it has 1 O at 1.39 Å, 1 Sn at 2.08 Å and 1 Zn at 2.17 Å, where O had 2 Zn at 2.03 to 2.29 Å and 2 Sn at 2.04 to 2.12 Å (of which 1 Zn is now 3.57 Å away and 1 Sn is now 2.30 Å away), and lies 1.3 Å off the site. At a charge of +3, it has 1 O at 1.28 Å and 1 Sn at 2.09 Å, where O had 2 Zn at 2.03 to 2.29 Å and 2 Sn at 2.04 to 2.12 Å (of which 2 Zn are now 2.65 to 3.90 Å away and 1 Sn is now 2.35 Å away), and lies 1.6 Å off the site.", "At a charge of +3, HSE06 leaves a force of 1.5 eV/Å, net of any in the perfect cell, on an atom, so that state might gain up to some tenths of an eV by relaxing.", "HSE06 often makes so wide a gap too narrow, by a few tenths of an eV or, in the widest, by over 2 eV, so levels may lie further from one edge or both than is given, and one just inside the true gap may be missed.", "The remaining notes are on the crystal's structure and ground state.", "Another structure of this formula, one from the Materials Project in space group R3c, lies 23 meV per atom below the crystal."]}, "run_times": {"this_property": ["Our DFT code, r²SCAN single point (10 atoms, 98 k-points): 5 s on 4 vCPUs (AMD EPYC).", "Our DFT code, HSE06 single point with band energies (10 atoms, 98 k-points, bands at 1 k-point): 27 s on 16 vCPUs (AMD EPYC).", "Our DFT code, r²SCAN single point with band energies (10 atoms, 196 k-points, bands at 4 k-points): 8 s on 4 vCPUs (AMD EPYC).", "Our DFT code, r²SCAN DFPT Γ-point phonons, permittivity and Born charges with their ground state (10 atoms, 5×5×5 k-mesh, further k-points of its own for the field's response): 19 s on 16 vCPUs (AMD EPYC).", "pydefect, finite-size charge corrections, 24 runs: 2 to 4 s each on 4 vCPUs, summing to 56 s.", "Its runs, timed or not, include those on the perfect crystal, and the semilocal search for the defect's structures."]}}